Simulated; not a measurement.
{"formula": "TlScCr2O8", "space_group": "P-3m1", "property": "Bader charges", "method": {"name": "r²SCAN, with Bader's analysis of the density", "program": "our DFT code", "known_error": "In our tests on over 100 crystals, our DFT code's and VASP's mean charges of an element differed by 0.01 e in the median, and by about 0.3 e at most, in perchlorates, where our DFT code's match a calculation with all the electrons."}, "notes": ["Sites are numbered by element in the order of the structure's list, and are given only where an element's atoms differ by 0.05 e or more.", "A Bader charge is not an oxidation state: in a salt it's usually smaller, and in an alloy it also counts how the atoms share the space.", "Our own script averages the atoms' charges, and gives any maximum of the density on a bond between two like atoms of a non-metal or metalloid to those atoms.", "The values leave out spin–orbit coupling.", "The remaining notes are on the crystal's structure and ground state.", "In a chromate or an alkali metal's vanadate, the gap in r²SCAN can be too wide, as four were by 15 to 23% in our tests."], "values": {"mean_charges_e": {"Tl": 0.92, "Sc": 2.19, "Cr": 2.22, "O": -0.94}, "charges_of_unlike_sites_e": {"O1": -0.79, "O2": -0.99}, "mean_basin_volumes_Å3": {"Tl": 28.0, "Sc": 8.4, "Cr": 7.3, "O": 17.4}}, "structure": {"cell": {"a": 5.571, "c": 7.455}, "sites": [["Tl", "1a", 0, 0, 0], ["Sc", "1b", 0, 0, 0.5], ["Cr", "2d", "1/3", "2/3", 0.2587], ["O", "2d", "1/3", "2/3", 0.0445], ["O", "6i", 0.1712, 0.8288, 0.33]], "relaxed_in": "r²SCAN", "starting_structure": "a calculated one, made by putting other elements into a structure from the Materials Project or the Crystallography Open Database and relaxing it with the learned potential PET-OMat"}, "ground_state": {"method": "r²SCAN", "program": "our DFT code", "energy_above_hull_meV_per_atom": 0, "magnetic_order": "none"}, "notes_on_the_results": {"notes": ["The basins leave out 5% of the cell, where the density is under 0.001 electrons per bohr³."]}, "run_times": {"this_property": ["Our DFT code, r²SCAN single point with Bader charges (12 atoms, 240 k-points): 17 s on 4 vCPUs (Intel Xeon)."]}}